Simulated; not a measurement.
{"formula": "(NH4)4HgBr6", "space_group": "P4/mnc", "property": "electric field gradients and quadrupole couplings", "method": {"name": "r²SCAN+rVV10", "program": "dft", "known_error": "These runs use's own PAW data, which differ from the ground state's."}, "notes": ["The gradients are for atoms at rest. Vzz is the tensor's principal value of largest size. A coupling is the size of eQVzz/h, for the isotope's tabulated quadrupole moment Q (Stone, IAEA, INDC(NDS)-0833, 2021). A site's number counts its element's sites in the structure's order.", "Spin–orbit coupling is left out, which can move the gradients at and beside Hg. In our tests it moved some heavy elements' by next to nothing, and Bi's in Bi₂Se₃ by over half.", "We haven't compared a gradient at Hg with measurement, so the known error doesn't cover it.", "Our tests had no ²H, and no ¹⁴N in a molecule. Where water or a CH₃, NH₃ or NH₄ group turns, a measured coupling is an average, and can be far smaller.", "The remaining notes are on the crystal's structure and ground state.", "In a crystal of molecules, the gap in r²SCAN+rVV10 was typically 35 to 45% narrower than by G₀W₀ in our tests."], "caution": "Some of these results are doubtful; see the notes after them.", "values": {"sites": {"N": {"Vzz_1e21_V_per_m2": 0.28, "asymmetry": 0.88, "isotope": "14N", "quadrupole_coupling_size_MHz": 0.138, "highest_NQR_line_MHz": 0.133}, "H1": {"Vzz_1e21_V_per_m2": 2.64, "asymmetry": 0.01, "isotope": "2H", "quadrupole_coupling_size_MHz": 0.183, "highest_NQR_line_MHz": 0.137}, "H2": {"Vzz_1e21_V_per_m2": 3.01, "asymmetry": 0.02, "isotope": "2H", "quadrupole_coupling_size_MHz": 0.208, "highest_NQR_line_MHz": 0.157}, "Hg": {"Vzz_1e21_V_per_m2": -38.5, "asymmetry": 0.0, "Vzz_axis": "along c (towards a neighbouring Br)", "isotope": "201Hg", "quadrupole_coupling_size_MHz": 361, "highest_NQR_line_MHz": 180}, "Br1": {"Vzz_1e21_V_per_m2": 40.5, "asymmetry": 0.0, "isotope": "79Br", "quadrupole_coupling_size_MHz": 303, "highest_NQR_line_MHz": 151}, "Br2": {"Vzz_1e21_V_per_m2": 4.04, "asymmetry": 0.41, "isotope": "79Br", "quadrupole_coupling_size_MHz": 30.2, "highest_NQR_line_MHz": 15.5}}}, "structure": {"cell": {"a": 9.006, "c": 8.802}, "sites": [["N", "8g", 0.1443, 0.6443, 0.25], ["H", "16i", 0.0549, 0.6428, 0.1762], ["H", "16i", 0.142, 0.741, 0.3111], ["Hg", "2a", 0, 0, 0], ["Br", "4e", 0, 0, 0.2883], ["Br", "8h", 0.1352, 0.3246, 0]], "relaxed_in": "r²SCAN+rVV10", "starting_structure": "a calculated one from the Materials Project"}, "ground_state": {"method": "r²SCAN+rVV10", "program": "dft", "energy_above_hull_meV_per_atom": 3, "magnetic_order": "none"}, "notes_on_the_results": {"notes": ["Where the asymmetry is near 1, Vzz's sign and axis say little.", "The remaining notes are on the crystal's structure and ground state.", "The crystal's relaxation began in space group Pnnm with 54 atoms in the primitive cell, and ended within 0.03 Å of the higher symmetry of space group P4/mnc."]}, "run_times": {"this_property": ["r²SCAN+rVV10 single point with electric field gradients (54 atoms, 54 k-points): 12 s on 4 vCPUs (AMD EPYC)."]}}